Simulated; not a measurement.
{"formula": "Tl2IF5", "space_group": "P-1", "property": "spin–orbit splittings at the band edges", "method": {"name": "r²SCAN with spin–orbit coupling", "program": "dft", "known_error": "In our tests on 11 semiconductors with no atom heavier than tellurium, r²SCAN's split-off energies were typically 5% under the measured ones (in Carrier and Wei, arXiv:cond-mat/0403409), while its gaps are usually too narrow, and its spin splittings have had only one test against measurement (Sakano et al., arXiv:1205.3005)."}, "notes": ["The bands, and so the gap, were made self-consistent with spin–orbit coupling, with no atom moved.", "The crystal has an inversion, which with time reversal keeps every level twofold, so no band's spins are split.", "Coordinates of k are in the reciprocal axes of the conventional cell.", "The remaining notes are on the crystal's structure and ground state.", "The gap of a halide in r²SCAN+rVV10 is typically 25 to 35% too narrow, by our tests."], "caution": "The crystal's structure or ground state is in some doubt; see the notes after the results.", "structure": {"cell": {"a": 3.632, "b": 6.598, "c": 7.136, "alpha": 116.66, "beta": 82.43, "gamma": 91.59}, "sites": [["Tl", "2i", 0.4522, 0.3295, 0.6439], ["I", "1a", 0, 0, 0], ["F", "1g", 0, 0.5, 0.5], ["F", "2i", 0.1372, 0.0133, 0.2738], ["F", "2i", 0.2094, 0.3087, 0.0521]], "relaxed_in": "r²SCAN+rVV10", "starting_structure": "a calculated one from the Alexandria database"}, "values": {"r²SCAN_gap_without_the_coupling_eV": 2.77, "r²SCAN_gap_with_the_coupling_eV": 2.69, "valence_top_at": "zone-boundary point k = (0.5, −0.5, 0.5)", "conduction_bottom_at": "zone-boundary point k = (0.5, 0, 0.5)", "valence_spin_splitting_meV": 0, "valence_spin_splitting_coefficient_α_eV_Å": 0, "conduction_spin_splitting_meV": 0, "conduction_spin_splitting_coefficient_α_eV_Å": 0}, "ground_state": {"method": "r²SCAN+rVV10", "program": "dft", "energy_above_hull_meV_per_atom": 123, "magnetic_order": "none"}, "notes_on_the_results": {"notes": ["Without the coupling, neither edge is a threefold level that lies clear of the other bands, so no split-off energy is given.", "The remaining notes are on the crystal's structure and ground state.", "The crystal's relaxation moved far from the starting structure."]}, "run_times": {"this_property": ["r²SCAN single point, 2 runs (8 atoms): 14 s (72 k-points) and 21 s (250 k-points) on 4 vCPUs (Intel Xeon).", "r²SCAN single point with band energies (8 atoms, 72 k-points, bands at 214 k-points): 16 s on 16 vCPUs (Intel Xeon).", "r²SCAN single point with band energies, 2 runs (8 atoms, 72 k-points): 12 s (bands at 15 k-points) and 16 s (bands at 47 k-points) on 4 vCPUs (Intel Xeon).", "r²SCAN+SOC single point with band energies (8 atoms, 72 k-points, with a search for the band edges over many further k-points): 19 s on 16 vCPUs (Intel Xeon).", "Together these used 14 vCPU-minutes."]}}